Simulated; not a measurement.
{"formula": "Ba12Pt5P", "space_group": "C2/m", "property": "Bader charges", "method": {"name": "r²SCAN+rVV10, with Bader's analysis of the density", "program": "our DFT code", "known_error": "In our tests on over 100 crystals, our DFT code's and VASP's mean charges of an element differed by 0.01 e in the median, and by about 0.3 e at most, in perchlorates, where our DFT code's match a calculation with all the electrons."}, "notes": ["Sites are numbered by element in the order of the structure's list, and are given only where an element's atoms differ by 0.05 e or more.", "A Bader charge is not an oxidation state: in a salt it's usually smaller, and in an alloy it also counts how the atoms share the space.", "Our own script averages the atoms' charges, and gives any maximum of the density on a bond between two like atoms of a non-metal or metalloid to those atoms.", "Electrons between the atoms, as in an electride, count as an atom's unless the density has a maximum there.", "The values leave out spin–orbit coupling."], "values": {"mean_charges_e": {"Ba": 0.88, "Pt": -1.73, "P": -1.87}, "charges_of_unlike_sites_e": {"Ba1": 0.91, "Ba2": 0.86, "Ba3": 0.85, "Ba4": 0.9}, "mean_basin_volumes_Å3": {"Ba": 46.4, "Pt": 43.9, "P": 41.5}}, "structure": {"cell": {"a": 7.909, "b": 13.701, "c": 15.316, "beta": 99.69}, "sites": [["Ba", "4i", 0.2026, 0, 0.612], ["Ba", "4i", 0.369, 0, 0.1098], ["Ba", "8j", 0.1303, 0.1668, 0.8888], ["Ba", "8j", 0.2033, 0.3331, 0.6121], ["Pt", "2a", 0, 0, 0], ["Pt", "4g", 0, 0.3326, 0], ["Pt", "4h", 0, 0.1668, 0.5], ["P", "2d", 0, 0.5, 0.5]], "relaxed_in": "r²SCAN+rVV10", "starting_structure": "a calculated one from the Alexandria database"}, "ground_state": {"method": "r²SCAN+rVV10", "program": "our DFT code", "energy_above_hull_meV_per_atom": 33, "magnetic_order": "none"}, "run_times": {"this_property": ["Our DFT code, r²SCAN+rVV10 single point with Bader charges (18 atoms, 120 k-points): 46 s on 16 vCPUs (AMD EPYC)."]}}